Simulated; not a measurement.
{"formula": "CrCmO4", "space_group": "I4_122", "property": "band gap", "method": {"name": "HSE06, without phonons or spin–orbit coupling, but for the values that name the coupling", "program": "dft", "known_error": "We have no test on such magnets, and in our tests on four magnetic dioxides of actinides HSE06 missed the measured gap by 0.3 eV on average."}, "notes": ["The least direct gap is taken within one spin.", "HSE06 can hold up moments and open a false gap in a compound that is really a metal, as many with one d electron or a mixed valence are.", "That is with the moments along c, and is only an estimate, since a magnet's band edges may be other states in the two methods.", "Coordinates of k are in the reciprocal axes of the conventional cell.", "The remaining notes are on the crystal's structure and ground state.", "Nearly all the compounds of Cm from which the hull is built are copies of like elements' compounds, so a missing competing phase is likelier than usual.", "r²SCAN+U can choose the wrong magnetic order, or give one to a crystal that really has none.", "With a U, an order of the d orbitals can distort a crystal far more than it really does."], "values": {"band_gap_eV": 1.96, "gap_type": "indirect", "valence_top_at": "zone-boundary point k = (0.5, 0.5, 0.5)", "conduction_bottom_at": "Γ", "least_direct_gap_eV": 2.29, "least_direct_gap_at": "zone-boundary point k = (0.5, 0, 0.5)", "band_gap_with_spin_orbit_eV": 1.91, "sizes_of_the_largest_moments_within_atomic_spheres_μB": {"Cm": 6.47, "Cr": 0.83}}, "structure": {"cell": {"a": 7.269, "c": 6.382}, "sites": [["Cr", "4a", 0, 0, 0], ["Cm", "4b", 0, 0, 0.5], ["O", "16g", 0.0047, 0.6805, 0.4194]], "relaxed_in": "r²SCAN+U (U = 1 eV on Cr)", "starting_structure": "a guess, made by putting other elements into another crystal's structure, with its cell estimated from like compounds, by learned potentials and a fit to DFT's volumes"}, "ground_state": {"method": "r²SCAN+U", "program": "dft", "energy_above_hull_meV_per_atom": 0, "band_gap_eV": 0.36, "band_gap_with_spin_orbit_eV": 0.31, "magnetic_order": "ferromagnetic"}, "notes_on_the_results": {"notes": ["Both edges belong to the majority spin.", "The gap with spin–orbit coupling is HSE06's, less the 0.05 eV that the coupling takes from the gap in r²SCAN+U on this structure.", "The coupling changes the ground state's gap by at most a third, and on average narrows its direct gaps by under a third of the least one, so the bands are taken not to be inverted by it.", "The remaining notes are on the crystal's structure and ground state.", "The crystal's structure is within 0.1 Å of space group I4_1/amd.", "The crystal's relaxation began in space group I4_1/amd with 12 atoms in the primitive cell, and didn't keep that symmetry."]}, "run_times": {"this_property": ["HSE06 single point with band energies (12 atoms, 45 k-points, bands at 5 k-points, spin-polarised): 18 min on 16 vCPUs (Intel Xeon)."]}}